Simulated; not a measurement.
{"formula": "RbK2ScI6", "space_group": "R3", "property": "Bader charges", "method": {"name": "r²SCAN+rVV10, with Bader's analysis of the density", "program": "our DFT code", "known_error": "In our tests on over 100 crystals, our DFT code's and VASP's mean charges of an element differed by 0.01 e in the median, and by about 0.3 e at most, in perchlorates, where our DFT code's match a calculation with all the electrons."}, "notes": ["A Bader charge is not an oxidation state: in a salt it's usually smaller, and in an alloy it also counts how the atoms share the space.", "Our own script averages the atoms' charges, and gives any maximum of the density on a bond between two like atoms of a non-metal or metalloid to those atoms.", "The values leave out spin–orbit coupling.", "The remaining notes are on the crystal's structure and ground state.", "The gap of a halide in r²SCAN+rVV10 is typically 25 to 35% too narrow, by our tests.", "With spin–orbit coupling a gap in r²SCAN+rVV10 is usually too narrow, so it needn't be nearer the real one than the gap without."], "structure": {"cell": {"a": 8.542, "c": 21.553}, "sites": [["Rb", "3a", 0, 0, 0], ["K", "3a", 0, 0, 0.1999], ["K", "3a", 0, 0, 0.7158], ["Sc", "3a", 0, 0, 0.5093], ["I", "9b", 0.0119, 0.7337, 0.5896], ["I", "9b", 0.0718, 0.3701, 0.1001]], "relaxed_in": "r²SCAN+rVV10", "starting_structure": "a calculated one from the Alexandria database"}, "values": {"mean_charges_e": {"Rb": 0.82, "K": 0.84, "Sc": 1.84, "I": -0.72}, "mean_basin_volumes_Å3": {"Rb": 29.4, "K": 23.4, "Sc": 11.5, "I": 56.9}}, "ground_state": {"method": "r²SCAN+rVV10", "program": "our DFT code", "energy_above_hull_meV_per_atom": 49, "magnetic_order": "none"}, "notes_on_the_results": {"notes": ["The basins leave out 5% of the cell, where the density is under 0.001 electrons per bohr³."]}, "run_times": {"this_property": ["Our DFT code, r²SCAN+rVV10 single point with Bader charges (10 atoms, 98 k-points): 60 s on 4 vCPUs (Intel Xeon)."]}}